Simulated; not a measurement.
{"formula": "CaPd2Si2", "space_group": "I4/mmm", "property": "electric field gradients and quadrupole couplings", "method": {"name": "r²SCAN", "program": "dft", "known_error": "In our tests on 74 crystals, 83 quadrupole couplings of various elements lay typically 10% from the measured ones, and within 25% four times in five, though small ones can be far off."}, "notes": ["The gradients are for atoms at rest. Vzz is the tensor's principal value of largest size. A coupling is the size of eQVzz/h, for the isotope's tabulated quadrupole moment Q (Stone, IAEA, INDC(NDS)-0833, 2021)."], "caution": "Some of these results are doubtful; see the notes after them.", "structure": {"cell": {"a": 4.189, "c": 9.892}, "sites": [["Ca", "2a", 0, 0, 0], ["Pd", "4d", 0, 0.5, 0.25], ["Si", "4e", 0, 0, 0.3792]], "relaxed_in": "r²SCAN", "starting_structure": "a calculated one from the Materials Project"}, "values": {"sites": {"Ca": {"Vzz_1e21_V_per_m2": -0.34, "asymmetry": 0.0, "Vzz_axis": "along c", "isotope": "43Ca", "quadrupole_coupling_size_MHz": 0.334, "highest_NQR_line_MHz": 0.072}, "Pd": {"Vzz_1e21_V_per_m2": null}, "Si": {"Vzz_1e21_V_per_m2": 0.64, "asymmetry": 0.0}}}, "ground_state": {"method": "r²SCAN", "program": "dft", "energy_above_hull_meV_per_atom": 0, "magnetic_order": "none"}, "notes_on_the_results": {"notes": ["In 10²¹ V/m², Vzz comes out as +1.32 (asymmetry 0.00) at Pd. That isn't given as a value, since it's what is left of large parts that cancel, on which our codes have disagreed.", "At Si, a coarser mesh of k-points may change the gradient by up to a quarter, or by 0.04 × 10²¹ V/m² where it is small."]}, "run_times": {"this_property": ["r²SCAN single point with electric field gradients, 2 runs (5 atoms): 12 s (2,025 k-points) and 20 s (4,800 k-points) on 4 vCPUs (Intel Xeon)."]}}